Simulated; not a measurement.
{"formula": "Rb4GaBr7", "space_group": "C2", "property": "electric field gradients and quadrupole couplings", "method": {"name": "r²SCAN+rVV10", "program": "dft", "known_error": "In our tests on 74 crystals, 83 quadrupole couplings of various elements lay typically 10% from the measured ones, and within 25% four times in five, though small ones can be far off."}, "notes": ["The gradients are for atoms at rest. Vzz is the tensor's principal value of largest size. A coupling is the size of eQVzz/h, for the isotope's tabulated quadrupole moment Q (Stone, IAEA, INDC(NDS)-0833, 2021). A site's number counts its element's sites in the structure's order.", "The remaining notes are on the crystal's structure and ground state.", "The gap of a halide in r²SCAN+rVV10 is typically 25 to 35% too narrow, by our tests."], "caution": "Some of these results are doubtful; see the notes after them.", "structure": {"cell": {"a": 14.531, "b": 6.832, "c": 10.135, "beta": 118.89}, "sites": [["Rb", "4c", 0.1293, 0, 0.8153], ["Rb", "4c", 0.1446, 0.5075, 0.5046], ["Ga", "2a", 0, 0.5137, 0], ["Br", "2a", 0, 0.1745, 0], ["Br", "4c", 0.1009, 0.5038, 0.8221], ["Br", "4c", 0.1225, 0.0104, 0.4754], ["Br", "4c", 0.1398, 0.6959, 0.1774]], "relaxed_in": "r²SCAN+rVV10", "starting_structure": "a calculated one from the Alexandria database"}, "values": {"sites": {"Rb1": {"Vzz_1e21_V_per_m2": -0.52, "asymmetry": 0.91, "isotope": "87Rb", "quadrupole_coupling_size_MHz": 1.69, "highest_NQR_line_MHz": 0.952}, "Rb2": {"Vzz_1e21_V_per_m2": -2.54, "asymmetry": 0.94, "isotope": "87Rb", "quadrupole_coupling_size_MHz": 8.2, "highest_NQR_line_MHz": 4.67}, "Ga": {"Vzz_1e21_V_per_m2": 11.2, "asymmetry": 0.17, "isotope": "69Ga", "quadrupole_coupling_size_MHz": 46.1, "highest_NQR_line_MHz": 23.2}, "Br1": {"Vzz_1e21_V_per_m2": 43.0, "asymmetry": 0.11, "Vzz_axis": "along b (towards a neighbouring Ga)", "isotope": "79Br", "quadrupole_coupling_size_MHz": 321, "highest_NQR_line_MHz": 161}, "Br2": {"Vzz_1e21_V_per_m2": 15.5, "asymmetry": 0.16, "Vzz_axis": "towards a neighbouring Ga", "isotope": "79Br", "quadrupole_coupling_size_MHz": 115, "highest_NQR_line_MHz": 57.9}, "Br3": {"Vzz_1e21_V_per_m2": 4.07, "asymmetry": 0.31, "Vzz_axis": "at 89° to its shortest bond (to Rb)", "isotope": "79Br", "quadrupole_coupling_size_MHz": 30.4, "highest_NQR_line_MHz": 15.4}, "Br4": {"Vzz_1e21_V_per_m2": 41.9, "asymmetry": 0.08, "Vzz_axis": "towards a neighbouring Ga", "isotope": "79Br", "quadrupole_coupling_size_MHz": 313, "highest_NQR_line_MHz": 156}}}, "ground_state": {"method": "r²SCAN+rVV10", "program": "dft", "energy_above_hull_meV_per_atom": 72, "magnetic_order": "none"}, "notes_on_the_results": {"notes": ["By Löwdin's projections, Br1's p orbital along the axis of Vzz holds 1.53 electrons, and the two across it 1.92 each on average; Br2's p orbital along the axis of Vzz holds 1.77 electrons, and the two across it 1.94 each on average; Br4's p orbital along the axis of Vzz holds 1.54 electrons, and the two across it 1.91 each on average. These counts move charge from anions to cations, so they compare only between sites with like neighbours, and to about 0.03 electron. In our tests such counts followed large changes of a gradient, but not always those of about 10%.", "Where the asymmetry is near 1, Vzz's sign and axis say little."]}, "run_times": {"this_property": ["r²SCAN+rVV10 single point with electric field gradients (12 atoms, 100 k-points): 11 s on 16 vCPUs (AMD EPYC).", "r²SCAN+rVV10 single point (12 atoms, 100 k-points): 11 s on 16 vCPUs (AMD EPYC).", "Together these used 5.9 vCPU-minutes."]}}